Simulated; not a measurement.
{"material": "amorphous Ti₀.₈In₀.₂O₁.₃₈N₀.₃₅ on Si", "family": "amorphous insulators on silicon, germanium and other cubic channels", "design": {"channel": "Si", "host": "Ti", "guest": "In", "share": 0.2, "nitrogen": 0.2}, "what": "one periodic stack of amorphous Ti₀.₈In₀.₂O₁.₃₈N₀.₃₅ and Si(001), with two interfaces", "formula": "In9Ti36N19O73Si88", "method": "A stack is periodic, with two abrupt interfaces on Si(001), and has no native oxide, interlayer, hydrogen or fixed charge. The insulator has just enough extra anions to take the electrons of the faces' cut bonds. The insulator was melted and quenched between the faces by the learned potential PET-MAD, with every mass set to 25 u, under restraints that keep the channel whole, its back bonds free of anions, the anions apart and the film unpolarised. Then r²SCAN relaxed it for up to about eight steps at one k-point, with the channel's inner planes held, and lined up the two sides by the potentials at their atoms. The insulator's edges are medians over 6 cells of the glass alone, which PET-MAD quenched and r²SCAN relaxed. They are from PBE0 with 1/ε∞ of exact exchange, in one snapshot of PET-MAD's zero-point and 300 K vibrations. The channel's edges are HSE06's at r²SCAN's lattice, with the valence edge raised as spin–orbit coupling raises r²SCAN's. The code is our DFT code, but for the channel's lattice and spin–orbit shift and the glass's ε∞, which are VASP's.", "check_against_measurements": {"summary": "This method failed its check, against internal photoemission from one group on 12 channels and photoemission from seven groups on silicon. Between channels, a change in the insulator's conduction edge over the channel's valence edge was 0.68 eV off (root mean square), where 0.5 was allowed and predicting no change gives 0.70. A change of insulator was 0.69 eV off for electrons, against 0.64, and 0.87 for holes, against 0.92. Without silica, both were about twice as far off as predicting no change. Against internal photoemission, the conduction edges of insulators other than silica lay 0.5 eV too low on silicon, on average, and 0.5 eV too high on germanium. Barriers for holes were 0.7 eV too high on average, and Al₂O₃'s and HfO₂'s on silicon 0.9 to 2.3 eV too high. Nine of the alloy channels weren't compared, SiGe among them. The channel's gap, which the barrier for electrons subtracts, is unchecked, as are the density, the permittivity and the bonds.", "properties": {}}, "caveats": ["The potential feels no long-range field, and it sets where the ions near the interface end up, and so the interface's dipole. Melting eight pairs again in r²SCAN moved their mean barriers by up to 0.7 eV, and the standard errors leave that out.", "A stack has a gap if r²SCAN gives it over 0.3 eV at its one k-point. The others are averaged in, and the mean is unsound if they are the majority.", "By our own rule, a cell is partly crystallised if its cations' strongest Bragg peak is over half a perfect crystal's. Glassy ones have 0.15 to 0.4 of it, and some lie between.", "The hybrid's gaps of these glasses can miss those of real films by about 2 eV either way. Silica's is 9.9 eV against a measured 8.9 (Afanas'ev and Stesmans, 2000)."], "against_photoemission": "This very pair wasn't compared. In the check's TiO₂ on Si, the barrier for holes is 1.13 eV above one group's measured value. Nitrogen moves the valence edge, and this design may miss by another amount.", "this_stack": {"electron_barrier_ev": null, "hole_barrier_ev": null, "r2scan_gap_at_one_k_point_ev": 0.035}, "mean_of_all_stacks": {"electron_barrier_ev": null, "hole_barrier_ev": null, "percent_with_a_gap": 40.0}, "partly_crystallised": false, "strongest_bragg_peak_of_the_cations": 0.196, "mean_atom_of_the_channel_faces": {"bonds_to_insulator_anions": 2.062, "bonds_to_insulator_cations": 0.125, "bonds_along_the_face": 0.0, "share_with_under_four_bonds": 0.0}, "largest_force_left_ev_angstrom": 0.105, "quench_ps": 14.4, "structure_from_learned_potential": {"lattice_angstrom": [[10.88, 0.0, 0.0], [0.0, 10.88, 0.0], [0.0, 0.0, 30.808]], "sites_fractional": [["Si", 0.9773, 0.984, 0.4426], ["Si", 0.2998, 0.2833, 0.4557], ["Si", 0.0508, 0.5407, 0.4447], ["Si", 0.2493, 0.751, 0.4358], ["Si", 0.4514, 0.9513, 0.4522], ["Si", 0.7325, 0.2422, 0.4425], ["Si", 0.4846, 0.5035, 0.4409], ["Si", 0.7817, 0.7674, 0.4459], ["Si", 0.1424, 0.3798, 0.401], ["Si", 0.371, 0.1214, 0.4045], ["Si", 0.1212, 0.8818, 0.3965], ["Si", 0.3777, 0.6304, 0.3927], ["Si", 0.6168, 0.3753, 0.3985], ["Si", 0.8705, 0.1277, 0.3988], ["Si", 0.62, 0.8719, 0.4056], ["Si", 0.8865, 0.6262, 0.4003], ["Si", 0.0044, 0.2555, 0.3565], ["Si", 0.2504, 0.0056, 0.3545], ["Si", 0.0005, 0.7515, 0.3529], ["Si", 0.2513, 0.5006, 0.352], ["Si", 0.4959, 0.2445, 0.3553], ["Si", 0.7442, 0.9982, 0.3562], ["Si", 0.5076, 0.7557, 0.3534], ["Si", 0.7517, 0.5012, 0.3561], ["Si", 0.125, 0.125, 0.309], ["Si", 0.375, 0.375, 0.309], ["Si", 0.125, 0.625, 0.309], ["Si", 0.375, 0.875, 0.309], ["Si", 0.625, 0.125, 0.309], ["Si", 0.875, 0.375, 0.309], ["Si", 0.625, 0.625, 0.309], ["Si", 0.875, 0.875, 0.309], ["Si", 0.0, 0.0, 0.2649], ["Si", 0.25, 0.25, 0.2649], ["Si", 0.0, 0.5, 0.2649], ["Si", 0.25, 0.75, 0.2649], ["Si", 0.5, 0.0, 0.2649], ["Si", 0.75, 0.25, 0.2649], ["Si", 0.5, 0.5, 0.2649], ["Si", 0.75, 0.75, 0.2649], ["Si", 0.125, 0.375, 0.2207], ["Si", 0.375, 0.125, 0.2207], ["Si", 0.125, 0.875, 0.2207], ["Si", 0.375, 0.625, 0.2207], ["Si", 0.625, 0.375, 0.2207], ["Si", 0.875, 0.125, 0.2207], ["Si", 0.625, 0.875, 0.2207], ["Si", 0.875, 0.625, 0.2207], ["Si", 0.0, 0.25, 0.1766], ["Si", 0.25, 0.0, 0.1766], ["Si", 0.0, 0.75, 0.1766], ["Si", 0.25, 0.5, 0.1766], ["Si", 0.5, 0.25, 0.1766], ["Si", 0.75, 0.0, 0.1766], ["Si", 0.5, 0.75, 0.1766], ["Si", 0.75, 0.5, 0.1766], ["Si", 0.125, 0.125, 0.1324], ["Si", 0.375, 0.375, 0.1324], ["Si", 0.125, 0.625, 0.1324], ["Si", 0.375, 0.875, 0.1324], ["Si", 0.625, 0.125, 0.1324], ["Si", 0.875, 0.375, 0.1324], ["Si", 0.625, 0.625, 0.1324], ["Si", 0.875, 0.875, 0.1324], ["Si", 0.9979, 0.9993, 0.0878], ["Si", 0.251, 0.2488, 0.0866], ["Si", 0.0017, 0.4994, 0.0852], ["Si", 0.249, 0.7476, 0.0865], ["Si", 0.4995, 0.0006, 0.0873], ["Si", 0.7503, 0.2505, 0.088], ["Si", 0.4967, 0.5025, 0.0895], ["Si", 0.7517, 0.7488, 0.0893], ["Si", 0.1193, 0.3636, 0.0402], ["Si", 0.3844, 0.1295, 0.041], ["Si", 0.1208, 0.872, 0.0429], ["Si", 0.3673, 0.6127, 0.0424], ["Si", 0.6299, 0.3866, 0.0471], ["Si", 0.8668, 0.1194, 0.0436], ["Si", 0.6197, 0.865, 0.0457], ["Si", 0.8781, 0.6343, 0.0426], ["Si", 0.0052, 0.2164, 0.9947], ["Si", 0.2264, 0.0226, 0.0029], ["Si", 0.9781, 0.7733, 0.993], ["Si", 0.2708, 0.4594, 0.9965], ["Si", 0.5032, 0.2811, 0.9992], ["Si", 0.7594, 0.9687, 0.0018], ["Si", 0.5132, 0.7222, 0.0013], ["Si", 0.731, 0.5301, 0.0013], ["O", 0.1598, 0.7926, 0.8092], ["Ti", 0.5351, 0.3561, 0.5879], ["N", 0.0836, 0.8176, 0.6359], ["O", 0.9761, 0.562, 0.7341], ["O", 0.4628, 0.5119, 0.7091], ["O", 0.4902, 0.9843, 0.5042], ["In", 0.6581, 0.8431, 0.6044], ["Ti", 0.0706, 0.4115, 0.6604], ["O", 0.6622, 0.7614, 0.8384], ["O", 0.4563, 0.7792, 0.9565], ["O", 0.9905, 0.4469, 0.8927], ["O", 0.0337, 0.3277, 0.8213], ["O", 0.7386, 0.671, 0.5953], ["O", 0.3545, 0.3727, 0.5623], ["Ti", 0.105, 0.5831, 0.9152], ["O", 0.5248, 0.4964, 0.8945], ["Ti", 0.3938, 0.8205, 0.5315], ["Ti", 0.0542, 0.9453, 0.8398], ["N", 0.5889, 0.2614, 0.9502], ["O", 0.8798, 0.7853, 0.7778], ["O", 0.9701, 0.0998, 0.8676], ["In", 0.2751, 0.4329, 0.7184], ["Ti", 0.0168, 0.6887, 0.7683], ["O", 0.1882, 0.2696, 0.89], ["N", 0.195, 0.5169, 0.9535], ["O", 0.2058, 0.5396, 0.8596], ["N", 0.9281, 0.8493, 0.867], ["O", 0.4412, 0.6719, 0.8273], ["O", 0.4129, 0.7571, 0.7453], ["O", 0.5266, 0.5225, 0.569], ["O", 0.4406, 0.3117, 0.6407], ["N", 0.9431, 0.2316, 0.9439], ["O", 0.7702, 0.5738, 0.8601], ["N", 0.7811, 0.3109, 0.8514], ["Ti", 0.0312, 0.2654, 0.8892], ["O", 0.4502, 0.0411, 0.7096], ["In", 0.2387, 0.3749, 0.829], ["O", 0.4143, 0.2863, 0.7214], ["O", 0.9687, 0.2707, 0.5428], ["O", 0.1223, 0.1215, 0.988], ["Ti", 0.4022, 0.5152, 0.527], ["O", 0.1517, 0.6495, 0.4574], ["Ti", 0.217, 0.9288, 0.624], ["O", 0.5701, 0.4727, 0.8075], ["Ti", 0.3512, 0.8595, 0.9211], ["O", 0.8022, 0.2087, 0.7724], ["O", 0.1662, 0.2943, 0.63], ["O", 0.8874, 0.3334, 0.6944], ["Ti", 0.6516, 0.6245, 0.5322], ["O", 0.8784, 0.8785, 0.4576], ["O", 0.6275, 0.1971, 0.6786], ["N", 0.3089, 0.8399, 0.6671], ["O", 0.9931, 0.0334, 0.7918], ["N", 0.5414, 0.9667, 0.6366], ["Ti", 0.2994, 0.2352, 0.5936], ["O", 0.7717, 0.5719, 0.6804], ["O", 0.6469, 0.1535, 0.4725], ["Ti", 0.1758, 0.72, 0.673], ["Ti", 0.6819, 0.3355, 0.7967], ["In", 0.5683, 0.8864, 0.7972], ["O", 0.7488, 0.7038, 0.4927], ["O", 0.255, 0.7421, 0.892], ["In", 0.8625, 0.9758, 0.9163], ["N", 0.3856, 0.3661, 0.9757], ["N", 0.2827, 0.2052, 0.8], ["Ti", 0.8314, 0.4695, 0.7232], ["Ti", 0.3352, 0.0907, 0.8476], ["O", 0.1759, 0.2678, 0.4855], ["Ti", 0.545, 0.3711, 0.6868], ["Ti", 0.6967, 0.7237, 0.7046], ["Ti", 0.5311, 0.1575, 0.5175], ["O", 0.6483, 0.4131, 0.6325], ["O", 0.2743, 0.9576, 0.9585], ["In", 0.7715, 0.3159, 0.9253], ["O", 0.3021, 0.5194, 0.7799], ["Ti", 0.8273, 0.116, 0.8266], ["O", 0.8523, 0.813, 0.6949], ["Ti", 0.4823, 0.8785, 0.6858], ["Ti", 0.4589, 0.3474, 0.9173], ["Ti", 0.4695, 0.6052, 0.7614], ["Ti", 0.7835, 0.5227, 0.6168], ["Ti", 0.087, 0.1716, 0.5205], ["O", 0.2008, 0.1353, 0.5619], ["N", 0.1239, 0.2994, 0.7124], ["O", 0.8174, 0.4543, 0.7841], ["N", 0.8582, 0.055, 0.7008], ["Ti", 0.8867, 0.4003, 0.5188], ["N", 0.8791, 0.8883, 0.9782], ["O", 0.9417, 0.4757, 0.6247], ["O", 0.6222, 0.6272, 0.9869], ["N", 0.346, 0.8374, 0.4688], ["Ti", 0.8361, 0.7327, 0.8367], ["O", 0.6732, 0.3735, 0.7296], ["In", 0.0938, 0.1914, 0.77], ["O", 0.0265, 0.7055, 0.9492], ["O", 0.7489, 0.9877, 0.799], ["Ti", 0.4263, 0.1563, 0.7612], ["O", 0.9757, 0.6152, 0.8224], ["O", 0.3004, 0.892, 0.5721], ["O", 0.1936, 0.0585, 0.7271], ["O", 0.0698, 0.0482, 0.646], ["O", 0.6206, 0.286, 0.545], ["O", 0.793, 0.4736, 0.9591], ["O", 0.1277, 0.7679, 0.7291], ["O", 0.5611, 0.2115, 0.7896], ["Ti", 0.7805, 0.2021, 0.7102], ["O", 0.7753, 0.4886, 0.5519], ["O", 0.733, 0.076, 0.876], ["Ti", 0.1673, 0.153, 0.6767], ["O", 0.4043, 0.2206, 0.4907], ["Ti", 0.4879, 0.1172, 0.6522], ["O", 0.304, 0.1017, 0.6427], ["N", 0.5404, 0.5614, 0.4888], ["O", 0.9969, 0.4996, 0.4921], ["O", 0.6338, 0.6413, 0.7524], ["O", 0.8127, 0.3362, 0.4727], ["N", 0.4038, 0.9951, 0.7972], ["Ti", 0.8069, 0.933, 0.7415], ["In", 0.5691, 0.0938, 0.9106], ["In", 0.2672, 0.8941, 0.7543], ["O", 0.8296, 0.9288, 0.6121], ["O", 0.3311, 0.66, 0.5355], ["O", 0.6913, 0.0148, 0.9571], ["N", 0.6442, 0.881, 0.7311], ["O", 0.4462, 0.958, 0.8874], ["O", 0.5811, 0.7408, 0.6637], ["N", 0.1784, 0.5393, 0.6701], ["N", 0.4288, 0.2128, 0.8803], ["Ti", 0.9002, 0.45, 0.8387], ["O", 0.0329, 0.0442, 0.4871], ["O", 0.5575, 0.7736, 0.5501], ["Ti", 0.935, 0.9243, 0.654], ["Ti", 0.2721, 0.6783, 0.8376], ["Ti", 0.5942, 0.5838, 0.851], ["O", 0.3607, 0.4277, 0.4653], ["O", 0.1981, 0.9966, 0.8644], ["O", 0.4632, 0.1643, 0.5829]]}, "structure_after_r2scan": {"lattice_angstrom": [[10.88, 0.0, 0.0], [0.0, 10.88, 0.0], [0.0, 0.0, 30.808]], "sites_fractional": [["Si", 0.9765, 0.9839, 0.4411], ["Si", 0.2965, 0.2841, 0.4528], ["Si", 0.0488, 0.5417, 0.4437], ["Si", 0.248, 0.7504, 0.4347], ["Si", 0.4508, 0.9508, 0.4504], ["Si", 0.7328, 0.2425, 0.4408], ["Si", 0.4824, 0.5023, 0.4394], ["Si", 0.7804, 0.7693, 0.4441], ["Si", 0.1411, 0.3807, 0.4007], ["Si", 0.3702, 0.1198, 0.4037], ["Si", 0.1203, 0.8817, 0.396], ["Si", 0.3772, 0.631, 0.3919], ["Si", 0.6156, 0.3747, 0.3977], ["Si", 0.8716, 0.1284, 0.3979], ["Si", 0.6195, 0.8729, 0.4044], ["Si", 0.8846, 0.6258, 0.3996], ["Si", 0.0052, 0.2556, 0.356], ["Si", 0.2497, 0.0047, 0.3539], ["Si", 0.0001, 0.7509, 0.3526], ["Si", 0.251, 0.5003, 0.3516], ["Si", 0.4945, 0.2435, 0.3548], ["Si", 0.7449, 0.9986, 0.3555], ["Si", 0.5073, 0.7558, 0.3528], ["Si", 0.751, 0.5006, 0.3555], ["Si", 0.125, 0.125, 0.309], ["Si", 0.375, 0.375, 0.309], ["Si", 0.125, 0.625, 0.309], ["Si", 0.375, 0.875, 0.309], ["Si", 0.625, 0.125, 0.309], ["Si", 0.875, 0.375, 0.309], ["Si", 0.625, 0.625, 0.309], ["Si", 0.875, 0.875, 0.309], ["Si", 0.0, 0.0, 0.2649], ["Si", 0.25, 0.25, 0.2649], ["Si", 0.0, 0.5, 0.2649], ["Si", 0.25, 0.75, 0.2649], ["Si", 0.5, 0.0, 0.2649], ["Si", 0.75, 0.25, 0.2649], ["Si", 0.5, 0.5, 0.2649], ["Si", 0.75, 0.75, 0.2649], ["Si", 0.125, 0.375, 0.2207], ["Si", 0.375, 0.125, 0.2207], ["Si", 0.125, 0.875, 0.2207], ["Si", 0.375, 0.625, 0.2207], ["Si", 0.625, 0.375, 0.2207], ["Si", 0.875, 0.125, 0.2207], ["Si", 0.625, 0.875, 0.2207], ["Si", 0.875, 0.625, 0.2207], ["Si", 0.0, 0.25, 0.1766], ["Si", 0.25, 0.0, 0.1766], ["Si", 0.0, 0.75, 0.1766], ["Si", 0.25, 0.5, 0.1766], ["Si", 0.5, 0.25, 0.1766], ["Si", 0.75, 0.0, 0.1766], ["Si", 0.5, 0.75, 0.1766], ["Si", 0.75, 0.5, 0.1766], ["Si", 0.125, 0.125, 0.1324], ["Si", 0.375, 0.375, 0.1324], ["Si", 0.125, 0.625, 0.1324], ["Si", 0.375, 0.875, 0.1324], ["Si", 0.625, 0.125, 0.1324], ["Si", 0.875, 0.375, 0.1324], ["Si", 0.625, 0.625, 0.1324], ["Si", 0.875, 0.875, 0.1324], ["Si", 0.0003, 0.9977, 0.0873], ["Si", 0.2498, 0.2494, 0.0863], ["Si", 0.0034, 0.4972, 0.085], ["Si", 0.2509, 0.747, 0.0863], ["Si", 0.5, 0.9995, 0.0875], ["Si", 0.753, 0.2482, 0.0882], ["Si", 0.4976, 0.5018, 0.0893], ["Si", 0.7536, 0.7466, 0.0898], ["Si", 0.1181, 0.3616, 0.0376], ["Si", 0.3858, 0.1309, 0.0412], ["Si", 0.1234, 0.8699, 0.0418], ["Si", 0.3698, 0.6134, 0.0413], ["Si", 0.6335, 0.3848, 0.0479], ["Si", 0.8681, 0.1176, 0.0426], ["Si", 0.6206, 0.8618, 0.0465], ["Si", 0.8815, 0.6337, 0.043], ["Si", 0.0068, 0.2064, 0.9912], ["Si", 0.231, 0.0224, 0.004], ["Si", 0.9779, 0.7732, 0.9932], ["Si", 0.2713, 0.4616, 0.9961], ["Si", 0.5046, 0.284, 0.0003], ["Si", 0.759, 0.9662, 0.0034], ["Si", 0.5241, 0.7156, 0.0017], ["Si", 0.7386, 0.524, 0.0026], ["O", 0.1591, 0.7977, 0.813], ["Ti", 0.5364, 0.3603, 0.5843], ["N", 0.0807, 0.8289, 0.6371], ["O", 0.9688, 0.5853, 0.7353], ["O", 0.4605, 0.5198, 0.7066], ["O", 0.489, 0.9854, 0.502], ["In", 0.6552, 0.8488, 0.6025], ["Ti", 0.0694, 0.4182, 0.6568], ["O", 0.6603, 0.7767, 0.8368], ["O", 0.4754, 0.777, 0.9559], ["O", 0.988, 0.4423, 0.8913], ["O", 0.0347, 0.3478, 0.8168], ["O", 0.7369, 0.6778, 0.5919], ["O", 0.3553, 0.3748, 0.5593], ["Ti", 0.0963, 0.5777, 0.9161], ["O", 0.5183, 0.5065, 0.8927], ["Ti", 0.3908, 0.8204, 0.5298], ["Ti", 0.0628, 0.9538, 0.8388], ["N", 0.5912, 0.2695, 0.9503], ["O", 0.8806, 0.8068, 0.7807], ["O", 0.9659, 0.1262, 0.8483], ["In", 0.2731, 0.443, 0.7148], ["Ti", 0.0142, 0.7054, 0.7708], ["O", 0.188, 0.263, 0.8807], ["N", 0.195, 0.5124, 0.9516], ["O", 0.202, 0.5542, 0.86], ["N", 0.9234, 0.8763, 0.8683], ["O", 0.4395, 0.6862, 0.825], ["O", 0.4086, 0.7722, 0.7429], ["O", 0.5235, 0.5278, 0.5672], ["O", 0.4475, 0.3102, 0.6363], ["N", 0.9429, 0.2051, 0.9371], ["O", 0.7653, 0.589, 0.861], ["N", 0.7753, 0.3254, 0.8507], ["Ti", 0.0304, 0.2711, 0.8816], ["O", 0.4539, 0.045, 0.7077], ["In", 0.2302, 0.3987, 0.8235], ["O", 0.409, 0.291, 0.7148], ["O", 0.9644, 0.2707, 0.5411], ["O", 0.1248, 0.1138, 0.9845], ["Ti", 0.3999, 0.5179, 0.5249], ["O", 0.151, 0.6489, 0.4562], ["Ti", 0.2186, 0.9372, 0.6224], ["O", 0.568, 0.4901, 0.8065], ["Ti", 0.3701, 0.8645, 0.9235], ["O", 0.7968, 0.2255, 0.7708], ["O", 0.1757, 0.3041, 0.6286], ["O", 0.8881, 0.351, 0.6934], ["Ti", 0.6494, 0.6275, 0.5305], ["O", 0.8773, 0.8792, 0.4564], ["O", 0.63, 0.2075, 0.6788], ["N", 0.3071, 0.8444, 0.6641], ["O", 0.068, 0.012, 0.7829], ["N", 0.5406, 0.9733, 0.6357], ["Ti", 0.3031, 0.233, 0.5895], ["O", 0.7758, 0.5862, 0.6773], ["O", 0.6495, 0.1522, 0.4709], ["Ti", 0.1717, 0.7325, 0.6741], ["Ti", 0.6701, 0.3514, 0.7909], ["In", 0.5625, 0.9067, 0.7983], ["O", 0.7447, 0.7055, 0.4905], ["O", 0.2666, 0.758, 0.894], ["In", 0.8718, 0.9995, 0.9214], ["N", 0.3895, 0.3707, 0.9755], ["N", 0.2811, 0.2272, 0.7983], ["Ti", 0.8297, 0.4857, 0.7219], ["Ti", 0.3248, 0.1213, 0.8492], ["O", 0.1764, 0.2663, 0.485], ["Ti", 0.5429, 0.3797, 0.6836], ["Ti", 0.6966, 0.7338, 0.7029], ["Ti", 0.5298, 0.1576, 0.5149], ["O", 0.6485, 0.4217, 0.6304], ["O", 0.2939, 0.9641, 0.9601], ["In", 0.7747, 0.3124, 0.9255], ["O", 0.3017, 0.5302, 0.7759], ["Ti", 0.8038, 0.1448, 0.8296], ["O", 0.8531, 0.8254, 0.6969], ["Ti", 0.4784, 0.8827, 0.6853], ["Ti", 0.464, 0.3579, 0.9186], ["Ti", 0.465, 0.6205, 0.7591], ["Ti", 0.7833, 0.5296, 0.614], ["Ti", 0.0839, 0.1721, 0.5191], ["O", 0.1946, 0.134, 0.5617], ["N", 0.1212, 0.3091, 0.7102], ["O", 0.8142, 0.4687, 0.783], ["N", 0.8578, 0.0659, 0.7029], ["Ti", 0.8842, 0.4015, 0.5173], ["N", 0.8775, 0.8872, 0.9787], ["O", 0.9415, 0.4782, 0.6205], ["O", 0.6294, 0.6181, 0.9859], ["N", 0.3456, 0.8382, 0.4669], ["Ti", 0.8346, 0.7551, 0.8393], ["O", 0.6715, 0.3902, 0.7271], ["In", 0.0934, 0.2029, 0.7688], ["O", 0.0247, 0.7036, 0.9488], ["O", 0.745, 0.0085, 0.7983], ["Ti", 0.4111, 0.1662, 0.759], ["O", 0.9688, 0.6344, 0.8245], ["O", 0.2962, 0.8932, 0.5709], ["O", 0.2297, 0.0883, 0.725], ["O", 0.0718, 0.0579, 0.6501], ["O", 0.6213, 0.2898, 0.542], ["O", 0.8074, 0.4634, 0.9618], ["O", 0.1291, 0.7821, 0.7311], ["O", 0.5509, 0.2295, 0.7846], ["Ti", 0.7826, 0.2162, 0.7096], ["O", 0.7718, 0.4918, 0.5503], ["O", 0.7307, 0.0942, 0.8801], ["Ti", 0.1756, 0.1675, 0.6751], ["O", 0.4058, 0.2229, 0.4875], ["Ti", 0.4899, 0.1226, 0.6538], ["O", 0.3078, 0.1058, 0.6391], ["N", 0.5391, 0.5599, 0.4873], ["O", 0.9966, 0.4993, 0.4915], ["O", 0.6312, 0.649, 0.7488], ["O", 0.8113, 0.339, 0.4708], ["N", 0.3968, 0.0131, 0.7977], ["Ti", 0.7996, 0.9438, 0.7423], ["In", 0.5645, 0.0971, 0.9149], ["In", 0.2518, 0.9168, 0.7589], ["O", 0.8271, 0.9352, 0.6144], ["O", 0.3258, 0.6622, 0.5322], ["O", 0.6911, 0.0206, 0.9595], ["N", 0.6399, 0.8889, 0.7313], ["O", 0.4554, 0.9614, 0.8868], ["O", 0.5806, 0.749, 0.6622], ["N", 0.1691, 0.5506, 0.6687], ["N", 0.4298, 0.2214, 0.8814], ["Ti", 0.8819, 0.4653, 0.8386], ["O", 0.0325, 0.044, 0.4857], ["O", 0.5534, 0.7775, 0.5485], ["Ti", 0.9338, 0.9358, 0.6558], ["Ti", 0.2742, 0.6941, 0.8411], ["Ti", 0.59, 0.5988, 0.8505], ["O", 0.358, 0.4291, 0.463], ["O", 0.1933, 0.0133, 0.8667], ["O", 0.4614, 0.1652, 0.5769]]}, "definitions": "The barrier for holes is the channel's valence edge less the insulator's, and that for electrons is the insulator's conduction edge less the channel's. By our own rule, the glass's valence edge passes over one filled level for every 20 anions, which in oxides usually puts it 0.2 to 0.7 eV under the highest, and with nitrogen can put it further. Its conduction edge passes over up to as many empty levels that are spread over fewer than ten atoms.", "notes_on_the_results": {"why_null": "Most of this design's stacks have no gap, so charge can cross their interfaces and pin the line-up. The mean barriers are left null, as are those of each stack with no gap."}, "run_times": ["r²SCAN and HSE06 on the channel's crystal in our DFT code (8 atoms): 26 s on 16 vCPUs (Intel Xeon).", "melt, quench and vibrations of the glass with PET-MAD, 6 runs (109 atoms): 823 to 2,716 s each on 4 vCPUs (AMD EPYC, Intel Xeon).", "r²SCAN relaxation of the glass in our DFT code, 6 runs (109 atoms): 201 to 490 s each on 16 vCPUs (AMD EPYC, Intel Xeon).", "levels of the glass in our DFT code, once with HSE06 and twice with dielectric-dependent PBE0, 6 runs (109 atoms): 264 to 1,374 s each on 16 vCPUs (AMD EPYC, Intel Xeon).", "melt and quench of the insulator on the channel with PET-MAD, 10 runs (225 atoms): 664 to 1,146 s each on 16 vCPUs (AMD EPYC, Intel Xeon).", "r²SCAN relaxation of the stack in our DFT code, 10 runs (225 atoms): 151 to 604 s each on 16 vCPUs (AMD EPYC, Intel Xeon)."]}